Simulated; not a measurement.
{"formula": "Ho5Ir4Si10", "space_group": "P4/mbm", "property": "electric field gradients and quadrupole couplings", "method": {"name": "r²SCAN", "program": "our DFT code", "known_error": "These runs use's own PAW data, which differ from the ground state's."}, "notes": ["The gradients are for atoms at rest. Vzz is the tensor's principal value of largest size. A coupling is the size of eQVzz/h, for the isotope's tabulated quadrupole moment Q (Stone, IAEA, INDC(NDS)-0833, 2021). A site's number counts its element's sites in the structure's order.", "Spin–orbit coupling is left out, which can move the gradients at and beside Ir. In our tests it moved some heavy elements' by next to nothing, and Bi's in Bi₂Se₃ by over half.", "In our tests on five metals of lanthanides with 4f in the core, each relaxed in both codes, our DFT code's and VASP's gradients at atoms other than the lanthanide and Pt differed by up to a quarter, and small ones and their asymmetries by more.", "Any hyperfine field from the 4f moments of Ho is left out.", "The remaining notes are on the crystal's structure and ground state.", "Ho is calculated as trivalent, with its 4f electrons held in the core, so their moment and levels are left out. Its PAW file is pslibrary's, regenerated with an added f projector that was set by agreement with VASP.", "The ground state's values with spin–orbit coupling are our DFT code's without it, plus the changes that VASP finds in r²SCAN, since our DFT code can't add it with our PAW files that hold 4f electrons in the core."], "caution": "Some of these results are doubtful; see the notes after them.", "structure": {"cell": {"a": 12.573, "c": 4.233}, "sites": [["Ho", "2a", 0, 0, 0], ["Ho", "4h", 0.1145, 0.6145, 0.5], ["Ho", "4h", 0.325, 0.825, 0.5], ["Ir", "8i", 0.0199, 0.2446, 0], ["Si", "4g", 0.4335, 0.9335, 0], ["Si", "8i", 0.1639, 0.7986, 0], ["Si", "8j", 0.0023, 0.157, 0.5]], "relaxed_in": "r²SCAN", "starting_structure": "a calculated one from the Materials Project"}, "values": {"sites": {"Ho1": {"Vzz_1e21_V_per_m2": null}, "Ho2": {"Vzz_1e21_V_per_m2": null}, "Ho3": {"Vzz_1e21_V_per_m2": null}, "Ir": {"Vzz_1e21_V_per_m2": -8.02, "asymmetry": 0.61, "Vzz_axis": "at right angles to c", "isotope": "191Ir", "quadrupole_coupling_size_MHz": 158, "highest_NQR_line_MHz": 84.0}, "Si1": {"Vzz_1e21_V_per_m2": -1.53, "asymmetry": 0.54}, "Si2": {"Vzz_1e21_V_per_m2": -4.64, "asymmetry": 0.13}, "Si3": {"Vzz_1e21_V_per_m2": 6.52, "asymmetry": 0.35}}}, "ground_state": {"method": "r²SCAN", "program": "our DFT code", "energy_above_hull_meV_per_atom": 20, "magnetic_order_without_4f_moments": "none"}, "notes_on_the_results": {"notes": ["In 10²¹ V/m², Vzz comes out as +14.0 (asymmetry 0.00) at Ho1, +6.8 (asymmetry 1.00) at Ho2 and +10.3 (asymmetry 0.26) at Ho3. That isn't given as a value, since the 4f electrons are frozen as a round shell, which leaves out their own gradient.", "By Löwdin's projections in our DFT code, Ir's d orbitals hold 8.08 electrons, and dxy + dx²−y² − (dxz + dyz)/2 − dz² is −0.02, with z along the axis of Vzz. These counts move charge from anions to cations, so they compare only between sites with like neighbours, and to about 0.03 electron. A positive imbalance makes Vzz more positive, but uneven p orbitals, which aren't counted, often outweigh it.", "The gradient at Ir is less sure than the known error says.", "At Si1, Si2 and Si3, a coarser mesh of k-points may change the gradient by up to a quarter, or by 0.04 × 10²¹ V/m² where it is small.", "Where the asymmetry is near 1, Vzz's sign and axis say little."]}, "run_times": {"this_property": ["Our DFT code, r²SCAN single point with electric field gradients (38 atoms, 144 k-points): 2.1 min on 4 vCPUs (Intel Xeon).", "Our DFT code, r²SCAN single point with electric field gradients on a coarser k-mesh as a check (38 atoms, 80 k-points): 42 s on 4 vCPUs (Intel Xeon).", "Our DFT code, r²SCAN single point (38 atoms, 144 k-points): 43 s on 16 vCPUs (AMD EPYC).", "Together these used 23 vCPU-minutes."]}}